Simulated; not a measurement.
{"formula": "C12H12N4O8P2Zn2", "space_group": "P2_1/c", "property": "band gap", "method": {"name": "HSE06, without phonons or spin–orbit coupling, but for the values that name the coupling", "program": "dft", "known_error": "In our tests on crystals other than halides to which it gave 4 to 6 eV, HSE06 missed 14 measured band gaps by 0.4 eV on average, nearly always too narrow, and 28 edges of absorption by as much, either way."}, "values": {"band_gap_eV": 4.63, "gap_type": "direct", "valence_top_at": "Γ", "conduction_bottom_at": "Γ", "least_direct_gap_eV": 4.63, "band_gap_with_spin_orbit_eV": 4.63}, "structure": {"cell": {"a": 5.233, "b": 19.994, "c": 8.338, "beta": 117.82}, "sites": [["Zn", "4e", 0.1506, 0.1899, 0.3774], ["C", "4e", 0.0019, 0.0692, 0.9744], ["C", "4e", 0.055, 0.107, 0.6474], ["C", "4e", 0.0807, 0.5438, 0.4021], ["C", "4e", 0.0809, 0.025, 0.8763], ["C", "4e", 0.3338, 0.0189, 0.6873], ["C", "4e", 0.3363, 0.0592, 0.5566], ["P", "4e", 0.482, 0.7206, 0.2966], ["O", "4e", 0.2287, 0.6991, 0.331], ["O", "4e", 0.2473, 0.2305, 0.0239], ["O", "4e", 0.401, 0.7087, 0.6975], ["O", "4e", 0.4688, 0.1704, 0.3246], ["N", "4e", 0.156, 0.05, 0.7451], ["N", "4e", 0.1601, 0.1133, 0.5319], ["H", "4e", 0.0095, 0.1228, 0.9578], ["H", "4e", 0.0921, 0.6411, 0.8373], ["H", "4e", 0.1416, 0.5782, 0.3256], ["H", "4e", 0.3237, 0.7095, 0.5645], ["H", "4e", 0.4446, 0.5271, 0.2471], ["H", "4e", 0.4552, 0.055, 0.4811]], "relaxed_in": "r²SCAN+rVV10", "starting_structure": "a measured one from the Crystallography Open Database"}, "ground_state": {"method": "r²SCAN+rVV10", "program": "dft", "energy_above_hull_meV_per_atom": 175, "band_gap_eV": 3.85, "magnetic_order": "none"}, "notes_on_the_results": {"notes": ["Spin–orbit coupling doesn't change the gap in r²SCAN on this structure, and so is taken not to change HSE06's."]}, "run_times": {"this_property": ["HSE06 single point with band energies (80 atoms, 10 k-points, bands at 8 k-points): 50 s on 32 vCPUs (AMD EPYC).", "r²SCAN single point, 2 runs (80 atoms): 9 s (12 k-points) and 22 s (48 k-points) on 16 vCPUs (AMD EPYC).", "r²SCAN single point with band energies, 2 runs (80 atoms, 12 k-points): 28 s (bands at 38 k-points) and 30 s (bands at 44 k-points) on 16 vCPUs (AMD EPYC).", "r²SCAN+SOC single point with band energies (80 atoms, 12 k-points, with a search for the band edges over many further k-points): 58 s on 16 vCPUs (AMD EPYC).", "Together these used 66 vCPU-minutes.", "Of these, the runs added for a study of the band edges with spin–orbit coupling (methods run: r²SCAN, r²SCAN+SOC) used 39 vCPU-minutes.", "A calculation may also rest on runs that weren't added for it."]}}